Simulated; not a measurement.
{"material": "amorphous Hf₀.₉Nd₀.₁O₁.₉₅ on 4H-SiC", "family": "amorphous insulators on GaN and silicon carbide", "design": {"channel": "4H-SiC", "host": "Hf", "guest": "Nd", "share": 0.1, "nitrogen": 0}, "what": "one periodic stack of amorphous Hf₀.₉Nd₀.₁O₁.₉₅ and 4H-SiC(0001), with two interfaces", "formula": "Hf32Nd4C120H24O82Si120", "method": "Quenched from the melt with the learned potential PET-MAD, and partly relaxed in r²SCAN (our DFT code) with the channel's inner planes held. The barriers use this stack's line-up, HSE06 edges for the channel, and dielectric-dependent PBE0 edges for the vibrating glass. The channel is two mirrored halves, whose backs are capped with hydrogen and face each other across a gap.", "check_against_measurements": {"summary": "Barriers for holes were compared with 18 photoemission values from three groups, mostly of simple oxides on GaN. A change of insulator within one group's values was 0.63 eV off, against 1.03 eV for predicting no change, but among the metal oxides alone it was hardly better than predicting no change. Barriers for electrons failed the same check (1.6 eV off, no better than no change), and oxynitrides, the interface's own dipole and the other properties are unchecked.", "properties": {"barrier for holes": {"bar": "missed, with an error in a change of 0.63 eV, where 0.5 was allowed and predicting no change gives 1.03", "least_change_taken_as_resolved": "0.65 eV"}}, "failed": {"barrier for electrons": "an error in a change of 1.63 eV, against a bar of 0.50 and 1.60 for predicting no change"}}, "known_limit": "Against 12 measured cases on GaN and SiC, ten of this method's conduction edges were within about 0.8 eV, as often high as low. MgO's was about 3 eV too low, and that of an oxide of Al and Ti 1.5 eV too high. So a change in the barrier for electrons between insulators was no better than predicting none. Where our DFT code holds a lanthanide's 4f shell in the core, it uses pslibrary's PAW files with an added f projector. That projector was set by agreement with VASP, so a repeat in VASP isn't wholly independent.", "caveats": ["The learned potential treated Nd as La. DFT has Nd with its 4f shell in the core, so the edges leave out any 4f levels.", "By our own rule, a cell is partly crystallised if its cations' strongest Bragg peak is over half a perfect crystal's. Glassy ones have 0.15 to 0.4 of it, and some lie between.", "The hybrid's gaps of these glasses can miss those of real films by about 2 eV either way. Silica's is 9.9 eV against a measured 8.9 (Afanas'ev and Stesmans, 2000), and MgO's barriers on GaN are 2.3 eV for holes and 0.1 for electrons, against a measured 1.2 and 2.8 (Supardan and colleagues, 2019)."], "against_photoemission": "This very pair wasn't compared. In the check's HfO₂ on 4H-SiC, the insulator's conduction edge over the channel's valence edge is 0.23 eV above one group's measured value, and the barrier for holes is 0.57 eV above one group's measured value. This design may miss by another amount.", "quench_ps": 13.8, "partly_crystallised": false, "strongest_bragg_peak_of_the_cations": 0.463, "barriers_ev": {"electrons": 0.849, "holes": 2.138}, "r2scan_gap_at_one_k_point_ev": 2.277, "largest_force_left_ev_angstrom": 0.076, "structure_from_learned_potential": {"lattice_angstrom": [[9.228, 5.328, 0.0], [-9.228, 5.328, 0.0], [0.0, 0.0, 45.695]], "sites_fractional": [["Si", 0.9951, 0.502, 0.6017], ["Si", 0.16, 0.8333, 0.6007], ["Si", 0.9961, 0.0012, 0.5984], ["Si", 0.1655, 0.3405, 0.6008], ["Si", 0.3333, 0.6699, 0.5991], ["Si", 0.3289, 0.168, 0.6007], ["Si", 0.4937, 0.5025, 0.5983], ["Si", 0.6637, 0.8396, 0.5986], ["Si", 0.4971, 0.0065, 0.5972], ["Si", 0.6597, 0.338, 0.6014], ["Si", 0.8258, 0.6685, 0.5989], ["Si", 0.8323, 0.1683, 0.5999], ["C", 0.1636, 0.6672, 0.5874], ["C", 0.3265, 0.0007, 0.586], ["C", 0.1641, 0.1712, 0.587], ["C", 0.3295, 0.503, 0.5853], ["C", 0.497, 0.8369, 0.5851], ["C", 0.495, 0.3349, 0.586], ["C", 0.6618, 0.6703, 0.5857], ["C", 0.8304, 0.0029, 0.5851], ["C", 0.6672, 0.174, 0.5866], ["C", 0.8295, 0.5022, 0.587], ["C", 0.9953, 0.8332, 0.5857], ["C", 0.9976, 0.337, 0.5869], ["Si", 0.1659, 0.6665, 0.5452], ["Si", 0.3315, 0.9999, 0.5447], ["Si", 0.1665, 0.168, 0.5451], ["Si", 0.3323, 0.5001, 0.5443], ["Si", 0.4994, 0.8336, 0.5442], ["Si", 0.4991, 0.3332, 0.5448], ["Si", 0.666, 0.6674, 0.5443], ["Si", 0.8328, 0.0006, 0.5442], ["Si", 0.6674, 0.1688, 0.5449], ["Si", 0.8328, 0.5, 0.5451], ["Si", 0.9993, 0.833, 0.5445], ["Si", 0.9996, 0.3341, 0.5451], ["C", 0.1667, 0.5, 0.531], ["C", 0.3333, 0.8333, 0.531], ["C", 0.1667, 1.0, 0.531], ["C", 0.3333, 0.3333, 0.531], ["C", 0.5, 0.6667, 0.531], ["C", 0.5, 0.1667, 0.531], ["C", 0.6667, 0.5, 0.531], ["C", 0.8333, 0.8333, 0.531], ["C", 0.6667, 1.0, 0.531], ["C", 0.8333, 0.3333, 0.531], ["C", 0.0, 0.6667, 0.531], ["C", 0.0, 0.1667, 0.531], ["Si", 0.1667, 0.5, 0.4895], ["Si", 0.3333, 0.8333, 0.4895], ["Si", 0.1667, 1.0, 0.4895], ["Si", 0.3333, 0.3333, 0.4895], ["Si", 0.5, 0.6667, 0.4895], ["Si", 0.5, 0.1667, 0.4895], ["Si", 0.6667, 0.5, 0.4895], ["Si", 0.8333, 0.8333, 0.4895], ["Si", 0.6667, 1.0, 0.4895], ["Si", 0.8333, 0.3333, 0.4895], ["Si", 0.0, 0.6667, 0.4895], ["Si", 0.0, 0.1667, 0.4895], ["C", 0.1667, 0.6667, 0.4757], ["C", 0.3333, 0.0, 0.4757], ["C", 0.1667, 0.1667, 0.4757], ["C", 0.3333, 0.5, 0.4757], ["C", 0.5, 0.8333, 0.4757], ["C", 0.5, 0.3333, 0.4757], ["C", 0.6667, 0.6667, 0.4757], ["C", 0.8333, 0.0, 0.4757], ["C", 0.6667, 0.1667, 0.4757], ["C", 0.8333, 0.5, 0.4757], ["C", 0.0, 0.8333, 0.4757], ["C", 0.0, 0.3333, 0.4757], ["Si", 0.1667, 0.6667, 0.4344], ["Si", 0.3333, 0.0, 0.4344], ["Si", 0.1667, 0.1667, 0.4344], ["Si", 0.3333, 0.5, 0.4344], ["Si", 0.5, 0.8333, 0.4344], ["Si", 0.5, 0.3333, 0.4344], ["Si", 0.6667, 0.6667, 0.4344], ["Si", 0.8333, 0.0, 0.4344], ["Si", 0.6667, 0.1667, 0.4344], ["Si", 0.8333, 0.5, 0.4344], ["Si", 0.0, 0.8333, 0.4344], ["Si", 0.0, 0.3333, 0.4344], ["C", 1.0, 0.5, 0.4208], ["C", 0.1667, 0.8333, 0.4208], ["C", 0.0, 0.0, 0.4208], ["C", 0.1667, 0.3333, 0.4208], ["C", 0.3333, 0.6667, 0.4208], ["C", 0.3333, 0.1667, 0.4208], ["C", 0.5, 0.5, 0.4208], ["C", 0.6667, 0.8333, 0.4208], ["C", 0.5, 1.0, 0.4208], ["C", 0.6667, 0.3333, 0.4208], ["C", 0.8333, 0.6667, 0.4208], ["C", 0.8333, 0.1667, 0.4208], ["Si", 1.0, 0.5, 0.3793], ["Si", 0.1667, 0.8333, 0.3793], ["Si", 0.0, 0.0, 0.3793], ["Si", 0.1667, 0.3333, 0.3793], ["Si", 0.3333, 0.6667, 0.3793], ["Si", 0.3333, 0.1667, 0.3793], ["Si", 0.5, 0.5, 0.3793], ["Si", 0.6667, 0.8333, 0.3793], ["Si", 0.5, 1.0, 0.3793], ["Si", 0.6667, 0.3333, 0.3793], ["Si", 0.8333, 0.6667, 0.3793], ["Si", 0.8333, 0.1667, 0.3793], ["C", 0.1667, 0.6667, 0.3655], ["C", 0.3333, 0.0, 0.3655], ["C", 0.1667, 0.1667, 0.3655], ["C", 0.3333, 0.5, 0.3655], ["C", 0.5, 0.8333, 0.3655], ["C", 0.5, 0.3333, 0.3655], ["C", 0.6667, 0.6667, 0.3655], ["C", 0.8333, 0.0, 0.3655], ["C", 0.6667, 0.1667, 0.3655], ["C", 0.8333, 0.5, 0.3655], ["C", 0.0, 0.8333, 0.3655], ["C", 0.0, 0.3333, 0.3655], ["H", 0.1667, 0.6667, 0.3421], ["H", 0.3333, 0.0, 0.3421], ["H", 0.1667, 0.1667, 0.3421], ["H", 0.3333, 0.5, 0.3421], ["H", 0.5, 0.8333, 0.3421], ["H", 0.5, 0.3333, 0.3421], ["H", 0.6667, 0.6667, 0.3421], ["H", 0.8333, 0.0, 0.3421], ["H", 0.6667, 0.1667, 0.3421], ["H", 0.8333, 0.5, 0.3421], ["H", 0.0, 0.8333, 0.3421], ["H", 0.0, 0.3333, 0.3421], ["Si", 0.0044, 0.4969, 0.0008], ["Si", 0.1717, 0.8353, 0.0003], ["Si", 0.005, 0.0009, 0.9995], ["Si", 0.1703, 0.3315, 0.0008], ["Si", 0.3347, 0.6651, 0.9998], ["Si", 0.3387, 0.1677, 0.0002], ["Si", 0.497, 0.4989, 0.9995], ["Si", 0.6702, 0.8305, 0.9981], ["Si", 0.5057, 0.003, 0.9986], ["Si", 0.6698, 0.338, 0.9996], ["Si", 0.8443, 0.6674, 0.9988], ["Si", 0.8332, 0.1632, 0.998], ["C", 0.1693, 0.6676, 0.0139], ["C", 0.3389, 0.0007, 0.0132], ["C", 0.1711, 0.1654, 0.0139], ["C", 0.3344, 0.5005, 0.0147], ["C", 0.5044, 0.8348, 0.012], ["C", 0.502, 0.3346, 0.0136], ["C", 0.6716, 0.6652, 0.0118], ["C", 0.8354, 0.9981, 0.0125], ["C", 0.6693, 0.1689, 0.0127], ["C", 0.8376, 0.4998, 0.0135], ["C", 0.0046, 0.8346, 0.0136], ["C", 0.0002, 0.3285, 0.0133], ["Si", 0.1671, 0.6669, 0.0551], ["Si", 0.3346, 0.0001, 0.0549], ["Si", 0.1675, 0.1663, 0.0551], ["Si", 0.3335, 0.5002, 0.0553], ["Si", 0.5011, 0.8339, 0.0544], ["Si", 0.5001, 0.3336, 0.055], ["Si", 0.6678, 0.6667, 0.0542], ["Si", 0.8335, 0.9996, 0.0544], ["Si", 0.6671, 0.1671, 0.0545], ["Si", 0.8338, 0.5, 0.055], ["Si", 0.0005, 0.8334, 0.055], ["Si", 0.9994, 0.332, 0.0548], ["C", 0.1667, 0.5, 0.0688], ["C", 0.3333, 0.8333, 0.0688], ["C", 0.1667, 1.0, 0.0688], ["C", 0.3333, 0.3333, 0.0688], ["C", 0.5, 0.6667, 0.0688], ["C", 0.5, 0.1667, 0.0688], ["C", 0.6667, 0.5, 0.0688], ["C", 0.8333, 0.8333, 0.0688], ["C", 0.6667, 1.0, 0.0688], ["C", 0.8333, 0.3333, 0.0688], ["C", 0.0, 0.6667, 0.0688], ["C", 0.0, 0.1667, 0.0688], ["Si", 0.1667, 0.5, 0.1102], ["Si", 0.3333, 0.8333, 0.1102], ["Si", 0.1667, 1.0, 0.1102], ["Si", 0.3333, 0.3333, 0.1102], ["Si", 0.5, 0.6667, 0.1102], ["Si", 0.5, 0.1667, 0.1102], ["Si", 0.6667, 0.5, 0.1102], ["Si", 0.8333, 0.8333, 0.1102], ["Si", 0.6667, 1.0, 0.1102], ["Si", 0.8333, 0.3333, 0.1102], ["Si", 0.0, 0.6667, 0.1102], ["Si", 0.0, 0.1667, 0.1102], ["C", 0.1667, 0.6667, 0.124], ["C", 0.3333, 0.0, 0.124], ["C", 0.1667, 0.1667, 0.124], ["C", 0.3333, 0.5, 0.124], ["C", 0.5, 0.8333, 0.124], ["C", 0.5, 0.3333, 0.124], ["C", 0.6667, 0.6667, 0.124], ["C", 0.8333, 0.0, 0.124], ["C", 0.6667, 0.1667, 0.124], ["C", 0.8333, 0.5, 0.124], ["C", 0.0, 0.8333, 0.124], ["C", 0.0, 0.3333, 0.124], ["Si", 0.1667, 0.6667, 0.1653], ["Si", 0.3333, 0.0, 0.1653], ["Si", 0.1667, 0.1667, 0.1653], ["Si", 0.3333, 0.5, 0.1653], ["Si", 0.5, 0.8333, 0.1653], ["Si", 0.5, 0.3333, 0.1653], ["Si", 0.6667, 0.6667, 0.1653], ["Si", 0.8333, 0.0, 0.1653], ["Si", 0.6667, 0.1667, 0.1653], ["Si", 0.8333, 0.5, 0.1653], ["Si", 0.0, 0.8333, 0.1653], ["Si", 0.0, 0.3333, 0.1653], ["C", 1.0, 0.5, 0.179], ["C", 0.1667, 0.8333, 0.179], ["C", 0.0, 0.0, 0.179], ["C", 0.1667, 0.3333, 0.179], ["C", 0.3333, 0.6667, 0.179], ["C", 0.3333, 0.1667, 0.179], ["C", 0.5, 0.5, 0.179], ["C", 0.6667, 0.8333, 0.179], ["C", 0.5, 1.0, 0.179], ["C", 0.6667, 0.3333, 0.179], ["C", 0.8333, 0.6667, 0.179], ["C", 0.8333, 0.1667, 0.179], ["Si", 1.0, 0.5, 0.2204], ["Si", 0.1667, 0.8333, 0.2204], ["Si", 0.0, 0.0, 0.2204], ["Si", 0.1667, 0.3333, 0.2204], ["Si", 0.3333, 0.6667, 0.2204], ["Si", 0.3333, 0.1667, 0.2204], ["Si", 0.5, 0.5, 0.2204], ["Si", 0.6667, 0.8333, 0.2204], ["Si", 0.5, 1.0, 0.2204], ["Si", 0.6667, 0.3333, 0.2204], ["Si", 0.8333, 0.6667, 0.2204], ["Si", 0.8333, 0.1667, 0.2204], ["C", 0.1667, 0.6667, 0.2342], ["C", 0.3333, 0.0, 0.2342], ["C", 0.1667, 0.1667, 0.2342], ["C", 0.3333, 0.5, 0.2342], ["C", 0.5, 0.8333, 0.2342], ["C", 0.5, 0.3333, 0.2342], ["C", 0.6667, 0.6667, 0.2342], ["C", 0.8333, 0.0, 0.2342], ["C", 0.6667, 0.1667, 0.2342], ["C", 0.8333, 0.5, 0.2342], ["C", 0.0, 0.8333, 0.2342], ["C", 0.0, 0.3333, 0.2342], ["H", 0.1667, 0.6667, 0.2576], ["H", 0.3333, 0.0, 0.2576], ["H", 0.1667, 0.1667, 0.2576], ["H", 0.3333, 0.5, 0.2576], ["H", 0.5, 0.8333, 0.2576], ["H", 0.5, 0.3333, 0.2576], ["H", 0.6667, 0.6667, 0.2576], ["H", 0.8333, 0.0, 0.2576], ["H", 0.6667, 0.1667, 0.2576], ["H", 0.8333, 0.5, 0.2576], ["H", 0.0, 0.8333, 0.2576], ["H", 0.0, 0.3333, 0.2576], ["O", 0.9586, 0.8571, 0.8473], ["Hf", 0.4354, 0.3735, 0.7302], ["Hf", 0.9652, 0.3299, 0.6659], ["Hf", 0.7735, 0.3695, 0.879], ["O", 0.0435, 0.3851, 0.7467], ["O", 0.9194, 0.8548, 0.6871], ["O", 0.9636, 0.1503, 0.6861], ["O", 0.9517, 0.1726, 0.7999], ["O", 0.5842, 0.6491, 0.6848], ["O", 0.1777, 0.3297, 0.9656], ["Hf", 0.3579, 0.1389, 0.6782], ["Hf", 0.9973, 0.1937, 0.8919], ["Nd", 0.3634, 0.8734, 0.7929], ["O", 0.3478, 0.1582, 0.9634], ["O", 0.7016, 0.2773, 0.7564], ["O", 0.0218, 0.0055, 0.9638], ["O", 0.0693, 0.8376, 0.9126], ["O", 0.1732, 0.3686, 0.6367], ["O", 0.6627, 0.8583, 0.6349], ["Hf", 0.4106, 0.5293, 0.8291], ["O", 0.5889, 0.364, 0.9028], ["O", 0.1223, 0.8261, 0.8011], ["O", 0.2411, 0.3014, 0.7464], ["O", 0.5052, 0.9185, 0.7357], ["O", 0.8675, 0.6658, 0.9628], ["Hf", 0.6028, 0.0226, 0.8666], ["O", 0.8093, 0.5489, 0.6873], ["O", 0.6278, 0.6183, 0.8168], ["O", 0.6877, 0.8052, 0.7538], ["O", 0.4162, 0.3749, 0.684], ["O", 0.8461, 0.1641, 0.6362], ["Hf", 0.7905, 0.0105, 0.7789], ["O", 0.5, 0.0145, 0.6325], ["O", 0.4828, 0.4979, 0.9641], ["O", 0.0921, 0.7422, 0.7019], ["Nd", 0.6658, 0.5948, 0.9314], ["O", 0.7348, 0.9774, 0.8462], ["O", 0.7559, 0.7045, 0.8842], ["Hf", 0.6513, 0.145, 0.7228], ["O", 0.985, 0.4962, 0.6383], ["O", 0.9138, 0.3027, 0.8638], ["O", 0.8118, 0.1078, 0.7392], ["O", 0.9057, 0.7277, 0.7471], ["O", 0.0161, 0.5005, 0.965], ["O", 0.641, 0.2225, 0.8461], ["Nd", 0.9095, 0.508, 0.7393], ["Hf", 0.0546, 0.9113, 0.7278], ["Hf", 0.7416, 0.6666, 0.7775], ["O", 0.8367, 0.8701, 0.8013], ["O", 0.3274, 0.1627, 0.6362], ["Hf", 0.2453, 0.5023, 0.767], ["O", 0.5108, 0.2354, 0.7119], ["O", 0.327, 0.6564, 0.9644], ["O", 0.1485, 0.4232, 0.69], ["O", 0.0702, 0.5027, 0.8022], ["O", 0.6329, 0.0489, 0.7938], ["O", 0.8116, 0.141, 0.9625], ["Hf", 0.4915, 0.871, 0.6597], ["O", 0.5137, 0.8806, 0.9006], ["Hf", 0.9754, 0.7202, 0.6663], ["O", 0.3541, 0.6769, 0.6358], ["Hf", 0.9575, 0.724, 0.878], ["Hf", 0.2528, 0.486, 0.9365], ["O", 0.8293, 0.5379, 0.7902], ["Nd", 0.0939, 0.0353, 0.8131], ["O", 0.1361, 0.8176, 0.6362], ["O", 0.5057, 0.7002, 0.8572], ["O", 0.2382, 0.3771, 0.8031], ["O", 0.3928, 0.4739, 0.9084], ["O", 0.8916, 0.5463, 0.9077], ["O", 0.2145, 0.6547, 0.9129], ["Hf", 0.0046, 0.6307, 0.8178], ["Hf", 0.6277, 0.2315, 0.7997], ["O", 0.6596, 0.3463, 0.9634], ["Hf", 0.6765, 0.9823, 0.9349], ["Hf", 0.8447, 0.9681, 0.6645], ["Hf", 0.3188, 0.7141, 0.8735], ["O", 0.0003, 0.034, 0.7517], ["O", 0.4005, 0.9733, 0.6847], ["Hf", 0.5344, 0.1892, 0.9355], ["O", 0.6452, 0.3545, 0.637], ["O", 0.2427, 0.9434, 0.7432], ["Hf", 0.0347, 0.214, 0.7283], ["O", 0.4074, 0.5604, 0.7337], ["O", 0.9815, 0.9886, 0.6336], ["O", 0.4285, 0.1322, 0.7944], ["O", 0.824, 0.0168, 0.9056], ["O", 0.6593, 0.9425, 0.6883], ["O", 0.6722, 0.168, 0.9058], ["O", 0.1262, 0.7076, 0.8574], ["Hf", 0.057, 0.6577, 0.938], ["O", 0.1631, 0.1652, 0.9073], ["O", 0.1738, 0.8431, 0.9636], ["Hf", 0.1715, 0.0233, 0.9361], ["Hf", 0.6353, 0.5023, 0.6639], ["O", 0.2341, 0.517, 0.8524], ["Hf", 0.3755, 0.2984, 0.8895], ["Hf", 0.2923, 0.8174, 0.72], ["O", 0.2186, 0.6716, 0.7517], ["Hf", 0.7287, 0.7888, 0.8464], ["O", 0.8135, 0.2917, 0.6966], ["O", 0.1849, 0.0871, 0.6996], ["O", 0.3632, 0.1074, 0.9084], ["O", 0.4861, 0.5095, 0.6341], ["O", 0.3724, 0.7106, 0.6908], ["O", 0.4149, 0.8981, 0.8468], ["Hf", 0.3348, 0.5144, 0.6677], ["O", 0.6678, 0.8269, 0.9612], ["O", 0.5183, 0.0188, 0.961], ["O", 0.3921, 0.6569, 0.7948], ["O", 0.806, 0.6607, 0.6355], ["Hf", 0.5612, 0.7584, 0.7195], ["O", 0.4078, 0.3556, 0.8492], ["O", 0.8452, 0.5351, 0.8505], ["Hf", 0.0611, 0.339, 0.8292], ["O", 0.6031, 0.4908, 0.7541], ["O", 0.0717, 0.3679, 0.9142], ["O", 0.0874, 0.19, 0.8524]]}, "structure_after_r2scan": {"lattice_angstrom": [[9.228, 5.328, 0.0], [-9.228, 5.328, 0.0], [0.0, 0.0, 45.695]], "sites_fractional": [["Si", 0.9973, 0.4995, 0.6018], ["Si", 0.1632, 0.8327, 0.6006], ["Si", 0.9951, 0.9991, 0.5993], ["Si", 0.1646, 0.3362, 0.5996], ["Si", 0.3332, 0.6675, 0.5992], ["Si", 0.331, 0.1675, 0.6013], ["Si", 0.4963, 0.502, 0.5989], ["Si", 0.6664, 0.8377, 0.5989], ["Si", 0.4983, 0.0055, 0.5985], ["Si", 0.6621, 0.3378, 0.6014], ["Si", 0.831, 0.6685, 0.5996], ["Si", 0.8309, 0.1667, 0.5991], ["C", 0.1646, 0.6658, 0.5872], ["C", 0.3291, 0.0006, 0.5864], ["C", 0.1645, 0.1681, 0.5873], ["C", 0.331, 0.5011, 0.5855], ["C", 0.4985, 0.8359, 0.5859], ["C", 0.4963, 0.3345, 0.5864], ["C", 0.6651, 0.6689, 0.5862], ["C", 0.8311, 0.0016, 0.585], ["C", 0.6659, 0.1721, 0.5865], ["C", 0.8324, 0.5016, 0.5872], ["C", 0.998, 0.8334, 0.586], ["C", 0.9979, 0.3352, 0.5864], ["Si", 0.1659, 0.6661, 0.5452], ["Si", 0.3321, 1.0, 0.5449], ["Si", 0.1665, 0.1669, 0.5452], ["Si", 0.3327, 0.4999, 0.5444], ["Si", 0.4997, 0.8337, 0.5445], ["Si", 0.4992, 0.3331, 0.545], ["Si", 0.6667, 0.6671, 0.5446], ["Si", 0.8328, 0.0002, 0.5442], ["Si", 0.6667, 0.1682, 0.5449], ["Si", 0.8334, 0.5, 0.5452], ["Si", 0.9997, 0.833, 0.5447], ["Si", 0.9997, 0.334, 0.5449], ["C", 0.1667, 0.5, 0.531], ["C", 0.3333, 0.8333, 0.531], ["C", 0.1667, 1.0, 0.531], ["C", 0.3333, 0.3333, 0.531], ["C", 0.5, 0.6667, 0.531], ["C", 0.5, 0.1667, 0.531], ["C", 0.6667, 0.5, 0.531], ["C", 0.8333, 0.8333, 0.531], ["C", 0.6667, 1.0, 0.531], ["C", 0.8333, 0.3333, 0.531], ["C", 0.0, 0.6667, 0.531], ["C", 0.0, 0.1667, 0.531], ["Si", 0.1667, 0.5, 0.4895], ["Si", 0.3333, 0.8333, 0.4895], ["Si", 0.1667, 1.0, 0.4895], ["Si", 0.3333, 0.3333, 0.4895], ["Si", 0.5, 0.6667, 0.4895], ["Si", 0.5, 0.1667, 0.4895], ["Si", 0.6667, 0.5, 0.4895], ["Si", 0.8333, 0.8333, 0.4895], ["Si", 0.6667, 1.0, 0.4895], ["Si", 0.8333, 0.3333, 0.4895], ["Si", 0.0, 0.6667, 0.4895], ["Si", 0.0, 0.1667, 0.4895], ["C", 0.1667, 0.6667, 0.4757], ["C", 0.3333, 0.0, 0.4757], ["C", 0.1667, 0.1667, 0.4757], ["C", 0.3333, 0.5, 0.4757], ["C", 0.5, 0.8333, 0.4757], ["C", 0.5, 0.3333, 0.4757], ["C", 0.6667, 0.6667, 0.4757], ["C", 0.8333, 0.0, 0.4757], ["C", 0.6667, 0.1667, 0.4757], ["C", 0.8333, 0.5, 0.4757], ["C", 0.0, 0.8333, 0.4757], ["C", 0.0, 0.3333, 0.4757], ["Si", 0.1667, 0.6667, 0.4344], ["Si", 0.3333, 0.0, 0.4344], ["Si", 0.1667, 0.1667, 0.4344], ["Si", 0.3333, 0.5, 0.4344], ["Si", 0.5, 0.8333, 0.4344], ["Si", 0.5, 0.3333, 0.4344], ["Si", 0.6667, 0.6667, 0.4344], ["Si", 0.8333, 0.0, 0.4344], ["Si", 0.6667, 0.1667, 0.4344], ["Si", 0.8333, 0.5, 0.4344], ["Si", 0.0, 0.8333, 0.4344], ["Si", 0.0, 0.3333, 0.4344], ["C", 1.0, 0.5, 0.4208], ["C", 0.1667, 0.8333, 0.4208], ["C", 0.0, 0.0, 0.4208], ["C", 0.1667, 0.3333, 0.4208], ["C", 0.3333, 0.6667, 0.4208], ["C", 0.3333, 0.1667, 0.4208], ["C", 0.5, 0.5, 0.4208], ["C", 0.6667, 0.8333, 0.4208], ["C", 0.5, 1.0, 0.4208], ["C", 0.6667, 0.3333, 0.4208], ["C", 0.8333, 0.6667, 0.4208], ["C", 0.8333, 0.1667, 0.4208], ["Si", 1.0, 0.5, 0.3793], ["Si", 0.1667, 0.8333, 0.3793], ["Si", 0.0, 0.0, 0.3793], ["Si", 0.1667, 0.3333, 0.3793], ["Si", 0.3333, 0.6667, 0.3793], ["Si", 0.3333, 0.1667, 0.3793], ["Si", 0.5, 0.5, 0.3793], ["Si", 0.6667, 0.8333, 0.3793], ["Si", 0.5, 1.0, 0.3793], ["Si", 0.6667, 0.3333, 0.3793], ["Si", 0.8333, 0.6667, 0.3793], ["Si", 0.8333, 0.1667, 0.3793], ["C", 0.1667, 0.6667, 0.3655], ["C", 0.3333, 0.0, 0.3655], ["C", 0.1667, 0.1667, 0.3655], ["C", 0.3333, 0.5, 0.3655], ["C", 0.5, 0.8333, 0.3655], ["C", 0.5, 0.3333, 0.3655], ["C", 0.6667, 0.6667, 0.3655], ["C", 0.8333, 0.0, 0.3655], ["C", 0.6667, 0.1667, 0.3655], ["C", 0.8333, 0.5, 0.3655], ["C", 0.0, 0.8333, 0.3655], ["C", 0.0, 0.3333, 0.3655], ["H", 0.1667, 0.6667, 0.3421], ["H", 0.3333, 0.0, 0.3421], ["H", 0.1667, 0.1667, 0.3421], ["H", 0.3333, 0.5, 0.3421], ["H", 0.5, 0.8333, 0.3421], ["H", 0.5, 0.3333, 0.3421], ["H", 0.6667, 0.6667, 0.3421], ["H", 0.8333, 0.0, 0.3421], ["H", 0.6667, 0.1667, 0.3421], ["H", 0.8333, 0.5, 0.3421], ["H", 0.0, 0.8333, 0.3421], ["H", 0.0, 0.3333, 0.3421], ["Si", 0.9996, 0.4961, 0.0008], ["Si", 0.1701, 0.831, 0.0014], ["Si", 0.0076, 0.9986, 0.9992], ["Si", 0.17, 0.3296, 0.0012], ["Si", 0.3279, 0.6602, 0.0002], ["Si", 0.3391, 0.1653, 1.0], ["Si", 0.4982, 0.5011, 0.9996], ["Si", 0.6692, 0.8283, 0.9988], ["Si", 0.5051, 0.9988, 0.9986], ["Si", 0.6686, 0.337, 0.9996], ["Si", 0.8388, 0.6667, 0.9994], ["Si", 0.8336, 0.1625, 0.9982], ["C", 0.1661, 0.6641, 0.0146], ["C", 0.3385, 0.9985, 0.0134], ["C", 0.1713, 0.1638, 0.014], ["C", 0.3338, 0.4993, 0.0147], ["C", 0.5008, 0.8301, 0.0119], ["C", 0.5013, 0.3345, 0.0131], ["C", 0.669, 0.6646, 0.0131], ["C", 0.8366, 0.9972, 0.0122], ["C", 0.6686, 0.1674, 0.0125], ["C", 0.8345, 0.4986, 0.0139], ["C", 0.0037, 0.8324, 0.0139], ["C", 0.0001, 0.3286, 0.013], ["Si", 0.1664, 0.6661, 0.0555], ["Si", 0.3346, 0.9998, 0.0549], ["Si", 0.1675, 0.1658, 0.0551], ["Si", 0.3336, 0.5002, 0.0554], ["Si", 0.5, 0.8328, 0.0543], ["Si", 0.5, 0.3337, 0.0548], ["Si", 0.6671, 0.6664, 0.0546], ["Si", 0.8342, 0.9994, 0.0542], ["Si", 0.667, 0.167, 0.0544], ["Si", 0.8331, 0.4996, 0.055], ["Si", 0.0003, 0.8331, 0.055], ["Si", 0.9994, 0.332, 0.0547], ["C", 0.1667, 0.5, 0.0688], ["C", 0.3333, 0.8333, 0.0688], ["C", 0.1667, 1.0, 0.0688], ["C", 0.3333, 0.3333, 0.0688], ["C", 0.5, 0.6667, 0.0688], ["C", 0.5, 0.1667, 0.0688], ["C", 0.6667, 0.5, 0.0688], ["C", 0.8333, 0.8333, 0.0688], ["C", 0.6667, 1.0, 0.0688], ["C", 0.8333, 0.3333, 0.0688], ["C", 0.0, 0.6667, 0.0688], ["C", 0.0, 0.1667, 0.0688], ["Si", 0.1667, 0.5, 0.1102], ["Si", 0.3333, 0.8333, 0.1102], ["Si", 0.1667, 1.0, 0.1102], ["Si", 0.3333, 0.3333, 0.1102], ["Si", 0.5, 0.6667, 0.1102], ["Si", 0.5, 0.1667, 0.1102], ["Si", 0.6667, 0.5, 0.1102], ["Si", 0.8333, 0.8333, 0.1102], ["Si", 0.6667, 1.0, 0.1102], ["Si", 0.8333, 0.3333, 0.1102], ["Si", 0.0, 0.6667, 0.1102], ["Si", 0.0, 0.1667, 0.1102], ["C", 0.1667, 0.6667, 0.124], ["C", 0.3333, 0.0, 0.124], ["C", 0.1667, 0.1667, 0.124], ["C", 0.3333, 0.5, 0.124], ["C", 0.5, 0.8333, 0.124], ["C", 0.5, 0.3333, 0.124], ["C", 0.6667, 0.6667, 0.124], ["C", 0.8333, 0.0, 0.124], ["C", 0.6667, 0.1667, 0.124], ["C", 0.8333, 0.5, 0.124], ["C", 0.0, 0.8333, 0.124], ["C", 0.0, 0.3333, 0.124], ["Si", 0.1667, 0.6667, 0.1653], ["Si", 0.3333, 0.0, 0.1653], ["Si", 0.1667, 0.1667, 0.1653], ["Si", 0.3333, 0.5, 0.1653], ["Si", 0.5, 0.8333, 0.1653], ["Si", 0.5, 0.3333, 0.1653], ["Si", 0.6667, 0.6667, 0.1653], ["Si", 0.8333, 0.0, 0.1653], ["Si", 0.6667, 0.1667, 0.1653], ["Si", 0.8333, 0.5, 0.1653], ["Si", 0.0, 0.8333, 0.1653], ["Si", 0.0, 0.3333, 0.1653], ["C", 1.0, 0.5, 0.179], ["C", 0.1667, 0.8333, 0.179], ["C", 0.0, 0.0, 0.179], ["C", 0.1667, 0.3333, 0.179], ["C", 0.3333, 0.6667, 0.179], ["C", 0.3333, 0.1667, 0.179], ["C", 0.5, 0.5, 0.179], ["C", 0.6667, 0.8333, 0.179], ["C", 0.5, 1.0, 0.179], ["C", 0.6667, 0.3333, 0.179], ["C", 0.8333, 0.6667, 0.179], ["C", 0.8333, 0.1667, 0.179], ["Si", 1.0, 0.5, 0.2204], ["Si", 0.1667, 0.8333, 0.2204], ["Si", 0.0, 0.0, 0.2204], ["Si", 0.1667, 0.3333, 0.2204], ["Si", 0.3333, 0.6667, 0.2204], ["Si", 0.3333, 0.1667, 0.2204], ["Si", 0.5, 0.5, 0.2204], ["Si", 0.6667, 0.8333, 0.2204], ["Si", 0.5, 1.0, 0.2204], ["Si", 0.6667, 0.3333, 0.2204], ["Si", 0.8333, 0.6667, 0.2204], ["Si", 0.8333, 0.1667, 0.2204], ["C", 0.1667, 0.6667, 0.2342], ["C", 0.3333, 0.0, 0.2342], ["C", 0.1667, 0.1667, 0.2342], ["C", 0.3333, 0.5, 0.2342], ["C", 0.5, 0.8333, 0.2342], ["C", 0.5, 0.3333, 0.2342], ["C", 0.6667, 0.6667, 0.2342], ["C", 0.8333, 0.0, 0.2342], ["C", 0.6667, 0.1667, 0.2342], ["C", 0.8333, 0.5, 0.2342], ["C", 0.0, 0.8333, 0.2342], ["C", 0.0, 0.3333, 0.2342], ["H", 0.1667, 0.6667, 0.2576], ["H", 0.3333, 0.0, 0.2576], ["H", 0.1667, 0.1667, 0.2576], ["H", 0.3333, 0.5, 0.2576], ["H", 0.5, 0.8333, 0.2576], ["H", 0.5, 0.3333, 0.2576], ["H", 0.6667, 0.6667, 0.2576], ["H", 0.8333, 0.0, 0.2576], ["H", 0.6667, 0.1667, 0.2576], ["H", 0.8333, 0.5, 0.2576], ["H", 0.0, 0.8333, 0.2576], ["H", 0.0, 0.3333, 0.2576], ["O", 0.99, 0.8407, 0.8482], ["Hf", 0.4503, 0.3608, 0.7291], ["Hf", 0.9673, 0.2986, 0.6649], ["Hf", 0.8066, 0.3575, 0.879], ["O", 0.0596, 0.3763, 0.7465], ["O", 0.9749, 0.8431, 0.6856], ["O", 0.9577, 0.116, 0.6851], ["O", 0.9819, 0.1512, 0.801], ["O", 0.6789, 0.7057, 0.6862], ["O", 0.1859, 0.3269, 0.9663], ["Hf", 0.3681, 0.1115, 0.6769], ["Hf", 0.0274, 0.179, 0.8924], ["Nd", 0.3929, 0.8553, 0.7918], ["O", 0.3547, 0.1523, 0.9636], ["O", 0.7099, 0.254, 0.7552], ["O", 0.0374, 0.0003, 0.9637], ["O", 0.1121, 0.819, 0.9128], ["O", 0.1668, 0.3563, 0.6359], ["O", 0.6659, 0.8483, 0.6353], ["Hf", 0.4421, 0.5092, 0.8284], ["O", 0.6188, 0.3483, 0.9013], ["O", 0.1574, 0.8131, 0.802], ["O", 0.2576, 0.2961, 0.7462], ["O", 0.5159, 0.8985, 0.7363], ["O", 0.8475, 0.6687, 0.9642], ["Hf", 0.6323, 0.0087, 0.8648], ["O", 0.8165, 0.5297, 0.6879], ["O", 0.6597, 0.6007, 0.8164], ["O", 0.7111, 0.7929, 0.7546], ["O", 0.4509, 0.4142, 0.686], ["O", 0.837, 0.1664, 0.6348], ["Hf", 0.8237, 0.9961, 0.7781], ["O", 0.5002, 0.0105, 0.6342], ["O", 0.4876, 0.5098, 0.9638], ["O", 0.1033, 0.6664, 0.6998], ["Nd", 0.6797, 0.5624, 0.9304], ["O", 0.7713, 0.9585, 0.8494], ["O", 0.7899, 0.6876, 0.8857], ["Hf", 0.6701, 0.1225, 0.7214], ["O", 0.9932, 0.4948, 0.6391], ["O", 0.9455, 0.2859, 0.8645], ["O", 0.8303, 0.095, 0.7391], ["O", 0.9291, 0.7166, 0.7453], ["O", 0.0016, 0.5011, 0.9653], ["O", 0.6754, 0.2088, 0.845], ["Nd", 0.9101, 0.4842, 0.7365], ["Hf", 0.0695, 0.9042, 0.7267], ["Hf", 0.7656, 0.6492, 0.7765], ["O", 0.868, 0.8528, 0.8008], ["O", 0.3345, 0.1667, 0.637], ["Hf", 0.2635, 0.4855, 0.7684], ["O", 0.5267, 0.2238, 0.7068], ["O", 0.2981, 0.6392, 0.9643], ["O", 0.1552, 0.3856, 0.6908], ["O", 0.0982, 0.4817, 0.8036], ["O", 0.6634, 0.0305, 0.7941], ["O", 0.815, 0.1434, 0.9626], ["Hf", 0.4993, 0.8603, 0.6592], ["O", 0.5452, 0.8731, 0.8991], ["Hf", 0.9985, 0.6799, 0.6654], ["O", 0.35, 0.6688, 0.6358], ["Hf", 0.9919, 0.7063, 0.8789], ["Hf", 0.2946, 0.4752, 0.9371], ["O", 0.8618, 0.5281, 0.7883], ["Nd", 0.1163, 0.0148, 0.8138], ["O", 0.1484, 0.8165, 0.6363], ["O", 0.5381, 0.6784, 0.8574], ["O", 0.2673, 0.3577, 0.803], ["O", 0.4268, 0.4475, 0.9085], ["O", 0.936, 0.5298, 0.9073], ["O", 0.2662, 0.6367, 0.9111], ["Hf", 0.0342, 0.6147, 0.817], ["Hf", 0.6485, 0.2079, 0.7991], ["O", 0.6601, 0.3456, 0.963], ["Hf", 0.701, 0.9782, 0.9344], ["Hf", 0.8411, 0.9153, 0.6675], ["Hf", 0.3526, 0.6959, 0.8711], ["O", 0.0205, 0.027, 0.7507], ["O", 0.3859, 0.935, 0.6847], ["Hf", 0.5597, 0.1784, 0.9352], ["O", 0.6535, 0.3572, 0.637], ["O", 0.2502, 0.9161, 0.7397], ["Hf", 0.0555, 0.2117, 0.7258], ["O", 0.437, 0.5554, 0.7358], ["O", 0.9743, 0.9838, 0.6342], ["O", 0.4484, 0.1048, 0.7955], ["O", 0.862, 0.0082, 0.9098], ["O", 0.6653, 0.9456, 0.6886], ["O", 0.6988, 0.155, 0.9058], ["O", 0.1579, 0.6877, 0.857], ["Hf", 0.1206, 0.6522, 0.9377], ["O", 0.1889, 0.1457, 0.9069], ["O", 0.1815, 0.8315, 0.965], ["Hf", 0.1869, 0.0068, 0.9374], ["Hf", 0.6546, 0.508, 0.6641], ["O", 0.2673, 0.4946, 0.8524], ["Hf", 0.3993, 0.2743, 0.8881], ["Hf", 0.2967, 0.7817, 0.7201], ["O", 0.2453, 0.6621, 0.7554], ["Hf", 0.7604, 0.7679, 0.8473], ["O", 0.8355, 0.2828, 0.6978], ["O", 0.2182, 0.1027, 0.7017], ["O", 0.3884, 0.0918, 0.9096], ["O", 0.4923, 0.5115, 0.635], ["O", 0.3981, 0.6876, 0.69], ["O", 0.4491, 0.8797, 0.8441], ["Hf", 0.3288, 0.495, 0.6654], ["O", 0.6688, 0.8247, 0.9624], ["O", 0.5227, 0.0083, 0.9614], ["O", 0.417, 0.6388, 0.796], ["O", 0.8227, 0.6639, 0.6366], ["Hf", 0.5837, 0.751, 0.7205], ["O", 0.4401, 0.3357, 0.8479], ["O", 0.877, 0.5211, 0.85], ["Hf", 0.0919, 0.3187, 0.8299], ["O", 0.6248, 0.4725, 0.7527], ["O", 0.1142, 0.355, 0.9143], ["O", 0.1226, 0.172, 0.8528]]}, "definitions": "The barrier for holes is the channel's valence edge less the insulator's, and that for electrons is the insulator's conduction edge less the channel's. By our own rule, the glass's valence edge passes over one filled level for every 20 anions, which in oxides usually puts it 0.2 to 0.7 eV under the highest, and with nitrogen can put it further. Its conduction edge passes over up to as many empty levels that are spread over fewer than ten atoms.", "run_times": ["r²SCAN and HSE06 on the channel's crystal in our DFT code (8 atoms): 8 s on 16 vCPUs (Intel Xeon).", "melt, quench and vibrations of the glass with PET-MAD, 6 runs (106 atoms): 1,720 to 1,969 s each on 4 vCPUs (AMD EPYC).", "r²SCAN relaxation of the glass in our DFT code, 6 runs (106 atoms): 198 to 349 s each on 16 vCPUs (AMD EPYC, Intel Xeon).", "levels of the glass in our DFT code, once with HSE06 and twice with dielectric-dependent PBE0, 6 runs (106 atoms): 651 to 879 s each on 16 vCPUs (AMD EPYC, Intel Xeon).", "melt and quench of the insulator on the channel with PET-MAD, 10 runs (286 atoms): 740 to 1,681 s each on 16 vCPUs (AMD EPYC, Intel Xeon).", "r²SCAN relaxation of the stack in our DFT code, 10 runs (382 atoms): 349 to 724 s each on 16 vCPUs (AMD EPYC, Intel Xeon)."]}